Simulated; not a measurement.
{"formula": "InTa2F11", "space_group": "Ibam", "property": "band gap", "method": {"name": "HSE06, without phonons or spin–orbit coupling, but for the values that name the coupling", "program": "dft", "known_error": "We have no test on such crystals, and in our tests on other compounds of early transition metals HSE06 was usually wider than the measured gap, mostly an edge of absorption, by 0.4 to 1.0 eV."}, "notes": ["The change that spin–orbit coupling makes to the gap is from HSE06 made self-consistent with it.", "Coordinates of k are in the reciprocal axes of the conventional cell."], "structure": {"cell": {"a": 7.865, "b": 10.095, "c": 12.845}, "sites": [["In", "4a", 0, 0, 0.25], ["Ta", "8j", 0.1136, 0.3141, 0], ["F", "4d", 0.5, 0, 0], ["F", "8j", 0.1344, 0.7103, 0], ["F", "16k", 0.0989, 0.1807, 0.1034], ["F", "16k", 0.2366, 0.4034, 0.1051]], "relaxed_in": "r²SCAN", "starting_structure": "a calculated one from the Alexandria database"}, "values": {"band_gap_eV": 4.03, "gap_type": "indirect, but nearly direct", "valence_top_at": "zone-boundary point k = (0, 0, 1)", "conduction_bottom_at": "Γ", "least_direct_gap_eV": 4.04, "least_direct_gap_at": "zone-boundary point k = (0, 0, 1)", "band_gap_with_spin_orbit_eV": 3.91, "least_direct_gap_with_spin_orbit_eV": 3.92}, "ground_state": {"method": "r²SCAN", "program": "dft", "energy_above_hull_meV_per_atom": 45, "band_gap_eV": 3.29, "band_gap_with_spin_orbit_eV": 3.16, "magnetic_order": "none"}, "run_times": {"this_property": ["HSE06 single point with band energies (28 atoms, 16 k-points, bands at 3 k-points): 40 s on 16 vCPUs (AMD EPYC).", "HSE06 single point (28 atoms, 16 k-points): 19 s on 16 vCPUs (AMD EPYC).", "HSE06+SOC single point (28 atoms, 16 k-points): 70 s on 32 vCPUs (AMD EPYC).", "Together these used 53 vCPU-minutes."]}}